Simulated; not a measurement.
{"material": "amorphous Hf₆₀Al₁₆Zr₁₆La₈ oxide", "nominal_atomic_percent": {"Al": 5.56, "Hf": 20.83, "La": 2.78, "O": 65.28, "Zr": 5.56}, "how_its_cells_were_made": "The learned potential PET-MAD-S 1.6 cooled 6 melts of about 99 atoms (starting temperature 4100 to 4500 K) at 91 to 99 K/ps, with its pressure corrected to DFT's, to 45% of their starting temperature, and then to 300 K in a few ps. VASP, in r²SCAN+rVV10 without spin, then relaxed each glass's atoms and volume at 0 K. Springs kept the hot anions from pairing. So fast a quench leaves more disorder than a real glass has, and the composition may really crystallise or unmix.", "cell": "Number 1 of 6. One cell's values scatter about the glass's.", "atoms_in_the_cell": {"Al": 5, "Hf": 21, "La": 3, "O": 66, "Zr": 6}, "structure": {"method": "A learned potential's quench, last relaxed in r²SCAN+rVV10 by our DFT code.", "cubic_cell_side_angstrom": 10.877, "positions_angstrom": {"Al": [[10.08, 4.53, 1.37], [8.2, 7.62, 4.5], [8.24, 2.76, 3.46], [7.92, 10.01, 7.7], [4.44, 3.4, 8.85]], "Hf": [[9.42, 4.66, 6.08], [0.56, 0.71, 7.46], [6.17, 0.75, 10.06], [1.48, 3.36, 9.82], [3.99, 2.4, 0.86], [5.54, 7.28, 3.47], [3.3, 2.14, 6.14], [10.53, 6.62, 9.41], [6.85, 2.53, 6.64], [5.69, 5.58, 6.31], [7.05, 4.29, 1.15], [9.23, 7.41, 1.25], [10.26, 1.5, 1.5], [10.44, 8.3, 6.36], [2.45, 9.43, 5.1], [5.25, 10.4, 5.9], [9.07, 2.39, 9.09], [4.8, 8.15, 8.05], [1.3, 9.05, 1.45], [4.73, 4.06, 3.63], [4.28, 10.19, 2.44]], "La": [[3.74, 6.1, 0.65], [6.37, 8.5, 0.05], [2.04, 5.65, 7.02]], "O": [[3.57, 3.96, 1.97], [4.45, 1.72, 9.56], [7.16, 1.84, 8.65], [6.3, 9.21, 7.19], [9.55, 6.69, 5.18], [9.59, 3.41, 4.47], [0.65, 10.0, 6.11], [1.12, 1.98, 5.9], [2.08, 7.11, 2.14], [6.23, 5.64, 10.7], [7.56, 7.76, 2.86], [5.14, 3.53, 5.64], [5.87, 4.12, 8.08], [6.67, 7.11, 5.19], [0.07, 3.25, 0.35], [0.36, 4.72, 2.77], [9.48, 0.4, 8.16], [0.01, 8.3, 10.67], [1.4, 7.62, 5.18], [0.57, 4.96, 5.41], [2.87, 3.42, 4.55], [8.56, 9.19, 0.69], [0.64, 7.4, 7.79], [4.81, 10.09, 9.3], [2.19, 9.78, 3.11], [7.42, 1.96, 4.79], [8.93, 1.01, 2.98], [4.3, 7.52, 9.85], [0.03, 10.55, 1.01], [2.29, 1.67, 10.77], [6.62, 3.48, 3.01], [0.24, 2.48, 8.57], [8.88, 2.98, 7.14], [8.91, 3.18, 1.82], [2.56, 0.88, 7.75], [10.6, 5.95, 0.47], [7.44, 0.25, 6.38], [5.54, 5.6, 2.3], [4.87, 8.23, 1.81], [4.07, 1.27, 2.44], [4.5, 5.83, 4.57], [8.51, 6.97, 10.11], [7.45, 4.63, 5.92], [5.7, 10.65, 0.92], [2.91, 9.85, 0.61], [0.83, 1.87, 2.76], [7.51, 10.13, 9.44], [8.54, 5.56, 1.78], [1.18, 5.25, 9.26], [3.46, 0.36, 5.09], [6.4, 6.75, 7.93], [0.91, 10.46, 9.19], [3.06, 3.49, 7.74], [6.0, 2.59, 0.45], [9.12, 1.09, 10.66], [9.25, 8.79, 7.89], [3.66, 9.27, 6.8], [4.29, 8.79, 4.3], [8.26, 3.93, 10.18], [9.39, 5.53, 8.02], [3.52, 4.05, 10.23], [6.08, 10.43, 3.95], [8.88, 9.17, 5.07], [5.12, 1.31, 6.81], [4.05, 6.56, 7.06], [10.56, 7.97, 2.69]], "Zr": [[2.92, 0.06, 9.6], [0.84, 3.14, 4.21], [7.94, 0.01, 4.39], [7.46, 5.52, 9.09], [9.74, 10.05, 10.06], [0.78, 6.52, 3.55]]}}, "density": {"method": "The volume that VASP's r²SCAN+rVV10 gave after the learned potential's quench.", "known_error": "It was 4% from the measured density (root mean square) in 45 oxide glasses and dense films.", "g_per_cm3": 7.62}, "thermal_conductivity": {"method": "Calculated by the harmonic theory of Allen and Feldman, in r²SCAN+rVV10 without spin, by our plane-wave PAW DFT code. That relaxed the cell's atoms again at its volume, to 0.003 eV/Å, and found its force constants by perturbation theory, at 500 eV and Γ. They were interpolated to 4×4×4 wavevectors, with the long-ranged forces of the Born charges. A mode's diffusivity sums its couplings to the others by the heat flux, and we gave that sum's delta function a Gaussian's standard deviation of 1.1 meV, which is four spacings of the lower half of the modes. The modes have Bose–Einstein statistics, and the structure is frozen at every temperature. Anharmonicity, the long free paths of sound waves, any electrons' heat and a film's interfaces are left out.", "known_error": "It usually reads low, and it failed its check on films. For about 55 bulk oxide glasses at room temperature, it gave a median 0.8 of the measured value, and 0.65 to 1.1 for eight in ten. About a quarter of those were measured as diffusivities, which we multiplied by our own heat capacities. For 19 oxide and nitride films the median was 0.8 too, but that range was 0.5 to 1.6, and it predicted the changes between one laboratory's films no better than assuming none. In–Zn and In–Ga–Zn oxides read 0.45 to 0.75, and no oxide of Hf or Zr could be checked. Other temperatures are nearly unchecked, and the cold values can be much lower still, as Si₃N₄'s was at 100 K.", "at_300_k_w_per_m_k": 0.779, "along_x_y_and_z_at_300_k_w_per_m_k": [0.728, 0.787, 0.823], "by_temperature_w_per_m_k": {"100 K": 0.362, "150 K": 0.512, "200 K": 0.629, "250 K": 0.716, "300 K": 0.779, "400 K": 0.859, "500 K": 0.904, "600 K": 0.931}}, "dielectric_response": {"method": "Perturbation theory in r²SCAN+rVV10 by our DFT code, on a shifted 2×2×2 mesh, with the ions' part from the harmonic modes at Γ. One soft mode can dominate that part in a cell.", "known_error": "These weren't themselves checked against measurements. In 356 oxide cells both constants were a median 2% above those of a method in VASP, whose static constant erred by about 25% against measured oxides. That one was 1.6 to 1.8 times too high for five of nine films with much La or Zr, and only 0.4 to 0.6 of the four highest measured constants, those of Nb₂O₅, SrTa₂O₆, LaLuO₃ and a bismuth borate.", "electronic_dielectric_constant": 4.17, "static_dielectric_constant": 18.2, "mean_born_charges_e": {"Al": 2.96, "Hf": 4.95, "La": 4.29, "O": -2.44, "Zr": 4.96}}, "run_times": ["r²SCAN+rVV10 relaxation, perturbation theory with a field and Allen–Feldman sums in our DFT code (101 atoms): 859 s on 16 vCPUs (AMD EPYC)."]}